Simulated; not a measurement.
{"formula": "Tl2PbHgCl4", "space_group": "C2/m", "property": "refractive index and optical absorption", "method": {"name": "r²SCAN with spin–orbit coupling, by independent particles, with the shift that would give HSE06's gap without the coupling, and without excitons, local fields or phonons", "program": "dft", "known_error": "In our tests it missed 15 measured gaps of compounds of Tl, Pb or Bi by 0.4 eV on average, mostly too low, and eight refractive indices were 4% too high."}, "notes": ["Each transition is smeared by 0.1 eV, which limits how well an onset is placed.", "If this is a halide perovskite, its gap with the coupling is far too narrow: in our tests by 0.5 eV with germanium, and in static cubic cells by 1.1 to 2.1 with tin and 1.5 with lead.", "The remaining notes are on the crystal's structure and ground state.", "Without spin–orbit coupling, the gap in r²SCAN+rVV10 of a halide of Tl or Pb is typically about 10% too narrow.", "With spin–orbit coupling a gap in r²SCAN+rVV10 is usually too narrow, so it needn't be nearer the real one than the gap without."], "caution": "Some of these results are doubtful; see the notes after them.", "values": {"refractive_index_at_long_wavelengths": 2.34, "electronic_permittivity": 5.46, "refractive_index_at_589_nm": 2.53, "refractive_index_at_589_nm_by_polarisation": {"at 25° from c": 2.35, "at 45° from a": 2.6, "along b": 2.61}, "birefringence_at_long_wavelengths": 0.182, "birefringence_at_589_nm": 0.259, "abbe_number": null, "onset_of_direct_absorption_at_1_per_μm_eV": 2.78, "onset_above_band_gap_eV": 0.76, "onset_of_direct_absorption_at_10_per_μm_eV": 3.22, "direct_absorption_at_589_nm_per_μm": 0, "efficiency_of_an_ideal_solar_cell_0.5_μm_thick_by_direct_absorption_percent": 4.9}, "structure": {"cell": {"a": 12.829, "b": 4.393, "c": 8.941, "beta": 110.38}, "sites": [["Tl", "4i", 0.1924, 0, 0.7017], ["Pb", "2a", 0, 0, 0], ["Hg", "2d", 0, 0.5, 0.5], ["Cl", "4i", 0.1491, 0, 0.3241], ["Cl", "4i", 0.3725, 0, 0.0634]], "relaxed_in": "r²SCAN+rVV10", "starting_structure": "a calculated one from the Alexandria database"}, "ground_state": {"method": "r²SCAN+rVV10", "program": "dft", "energy_above_hull_meV_per_atom": 52, "magnetic_order": "none"}, "notes_on_the_results": {"notes": ["Every transition is moved up by 0.35 eV, which without the coupling would make the least direct gap 3.07 eV, as in HSE06. The coupling narrows r²SCAN's least direct gap by 0.29 eV, to 2.43 eV, which the shift makes 2.78 eV. It narrows r²SCAN's band gap by 0.21 eV, and the same change turns the 2.24 eV in HSE06 into 2.03 eV.", "The polarisations' onsets lie close together: their spread, from where one reaches 1 per μm to where all do, is 0.02 eV.", "Up to 10 eV, the mean ε₂, smoothed by 0.1 eV, has peaks of 6.4 at 4.1 eV, 7.2 at 5.3 eV and 6.2 at 6.0 eV.", "The mean index rises by 0.1994 from 656 to 486 nm, for an Abbe number of 7.7, which doesn't count, since with phonons the crystal would absorb some of that light across its indirect gap.", "Sunlight (AM1.5G) offers 14.0 mA/cm² above the band gap of 2.03 eV, of which a film 500 nm thick on a mirror, with no reflection at its front, absorbs 3.1 by direct transitions. With only the radiative loss of a perfect absorber with that gap, a film's efficiency would be 4.9%. With so indirect a gap a real film also absorbs with a phonon's help, as silicon does, and could be far more efficient.", "Without the coupling, by the same functional and shift, absorption would reach 1 per μm at 3.09 eV, which is 0.85 eV above its band gap of 2.24 eV; the spread between polarisations would be 0.12 eV; the index at 589 nm would be 2.43; a film's efficiency would be 2.4%."]}, "run_times": {"this_property": ["r²SCAN single point, 2 runs (8 atoms): 4 s (36 k-points) and 9 s (200 k-points) on 4 vCPUs (AMD EPYC).", "r²SCAN single point with band energies, 2 runs (8 atoms, 36 k-points): 6 s (bands at 28 k-points) and 10 s (bands at 98 k-points) on 4 vCPUs (AMD EPYC).", "HSE06 single point with band energies (8 atoms, 36 k-points, bands at 3 k-points): 19 s on 16 vCPUs (Intel Xeon).", "r²SCAN+SOC single point with band energies (8 atoms, 36 k-points, with a search for the band edges over many further k-points): 9 s on 16 vCPUs (Intel Xeon).", "r²SCAN+SOC single point with independent-particle optics (8 atoms, 81 k-points, 2,187-point k-mesh for the optics, 172 bands): 3.8 min on 16 vCPUs (AMD EPYC).", "r²SCAN single point with independent-particle optics (8 atoms, 81 k-points, 2,187-point k-mesh for the optics, 86 bands): 55 s on 16 vCPUs (AMD EPYC).", "r²SCAN single point with independent-particle optics (8 atoms, 100 k-points, 86 bands, k·p interpolation between the k-points): 25 s on 4 vCPUs (AMD EPYC).", "Together these used 86 vCPU-minutes."]}}